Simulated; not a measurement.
{"material": "amorphous Mg₀.₆Al₀.₄O₁.₂ on 3C-SiC", "family": "amorphous insulators on silicon, germanium and other cubic channels", "design": {"channel": "3C-SiC", "host": "Mg", "guest": "Al", "share": 0.4, "nitrogen": 0}, "what": "one cell of amorphous Mg₀.₆Al₀.₄O₁.₂", "formula": "Al24Mg36O72", "method": "Quenched from the melt with the learned potential PET-MAD, which also gave the vibrations, and relaxed with its cell in r²SCAN (our DFT code). The gap with vibrations is from one snapshot, so its difference from the gap at rest is noisy. A gap is at Γ. It passes over one filled level for every 20 anions, and up to as many empty ones that are spread over fewer than ten atoms. The optical permittivity is from r²SCAN in VASP.", "check_against_measurements": {"summary": "This method failed its check, against internal photoemission from one group on 12 channels and photoemission from seven groups on silicon. Between channels, a change in the insulator's conduction edge over the channel's valence edge was 0.68 eV off (root mean square), where 0.5 was allowed and predicting no change gives 0.70. A change of insulator was 0.69 eV off for electrons, against 0.64, and 0.87 for holes, against 0.92. Without silica, both were about twice as far off as predicting no change. Against internal photoemission, the conduction edges of insulators other than silica lay 0.5 eV too low on silicon, on average, and 0.5 eV too high on germanium. Barriers for holes were 0.7 eV too high on average, and Al₂O₃'s and HfO₂'s on silicon 0.9 to 2.3 eV too high. Nine of the alloy channels weren't compared, SiGe among them. The channel's gap, which the barrier for electrons subtracts, is unchecked, as are the density, the permittivity and the bonds.", "properties": {}}, "caveats": ["By our own rule, a cell is partly crystallised if its cations' strongest Bragg peak is over half a perfect crystal's. Glassy ones have 0.15 to 0.4 of it, and some lie between.", "The hybrid's gaps of these glasses can miss those of real films by about 2 eV either way. Silica's is 9.9 eV against a measured 8.9 (Afanas'ev and Stesmans, 2000)."], "quench_ps": 14.1, "partly_crystallised": false, "density_g_cm3": 2.781, "optical_permittivity_zz": 2.672, "gap_ev": {"r2scan": 3.809, "hse06": 4.849, "dielectric_dependent_pbe0": 6.778, "dielectric_dependent_pbe0_with_vibrations": 6.581}, "cations": {"Al": {"anions_around": 4.167, "median_bond_angstrom": 1.767}, "Mg": {"anions_around": 4.528, "median_bond_angstrom": 2.025}}, "largest_force_left_ev_angstrom": 0.035, "structure_from_learned_potential": {"lattice_angstrom": [[11.654, 0.0, 0.0], [0.0, 11.654, 0.0], [0.0, 0.0, 11.654]], "sites_fractional": [["Mg", 0.5933, 0.4204, 0.7384], ["O", 0.7028, 0.8757, 0.0328], ["Mg", 0.6279, 0.9818, 0.6485], ["Mg", 0.5738, 0.3557, 0.9702], ["O", 0.0079, 0.1753, 0.9642], ["O", 0.7189, 0.1356, 0.6482], ["Al", 0.0464, 0.7932, 0.8687], ["O", 0.0099, 0.3995, 0.3514], ["O", 0.2332, 0.5152, 0.3356], ["O", 0.6446, 0.7622, 0.2616], ["Mg", 0.517, 0.414, 0.5049], ["Mg", 0.3061, 0.5001, 0.6169], ["Al", 0.151, 0.1966, 0.9249], ["O", 0.5737, 0.9809, 0.2742], ["O", 0.0547, 0.1992, 0.2292], ["O", 0.1624, 0.1959, 0.7757], ["Mg", 0.207, 0.1278, 0.276], ["Al", 0.3447, 0.7551, 0.031], ["O", 0.5935, 0.5317, 0.6036], ["O", 0.2451, 0.9141, 0.6319], ["Mg", 0.0425, 0.3637, 0.1812], ["Mg", 0.3737, 0.5472, 0.8502], ["Mg", 0.5265, 0.4726, 0.1798], ["O", 0.7831, 0.0762, 0.8721], ["Mg", 0.9489, 0.3377, 0.9105], ["Mg", 0.2572, 0.4718, 0.0744], ["Al", 0.245, 0.9483, 0.9642], ["O", 0.8169, 0.5487, 0.2484], ["O", 0.4412, 0.6149, 0.2502], ["O", 0.7653, 0.9038, 0.5937], ["Mg", 0.5051, 0.0737, 0.1557], ["Mg", 0.1188, 0.6064, 0.2662], ["O", 0.0609, 0.9682, 0.1577], ["O", 0.2192, 0.9654, 0.3353], ["Mg", 0.9204, 0.8999, 0.6473], ["O", 0.6438, 0.2618, 0.8423], ["O", 0.5611, 0.2092, 0.2488], ["O", 0.5416, 0.4972, 0.8814], ["O", 0.5502, 0.7378, 0.8889], ["Mg", 0.0051, 0.6581, 0.567], ["O", 0.7418, 0.1265, 0.3824], ["O", 0.7622, 0.4515, 0.7179], ["O", 0.8101, 0.4693, 0.4868], ["O", 0.1211, 0.6923, 0.7896], ["O", 0.7689, 0.0906, 0.143], ["Mg", 0.5477, 0.8799, 0.9819], ["Al", 0.9018, 0.5024, 0.3751], ["Mg", 0.9753, 0.7802, 0.372], ["O", 0.0008, 0.0319, 0.7033], ["O", 0.4613, 0.8101, 0.1071], ["Mg", 0.2836, 0.2992, 0.715], ["Al", 0.3376, 0.239, 0.0448], ["Al", 0.5398, 0.1458, 0.8767], ["O", 0.0085, 0.6095, 0.4022], ["Al", 0.6238, 0.6149, 0.9409], ["Al", 0.7445, 0.2005, 0.5146], ["Mg", 0.4967, 0.6682, 0.5862], ["O", 0.3608, 0.8569, 0.9056], ["O", 0.2432, 0.8559, 0.0868], ["Mg", 0.0071, 0.1785, 0.6343], ["O", 0.4999, 0.8615, 0.6837], ["Mg", 0.4982, 0.2009, 0.6254], ["O", 0.5081, 0.0811, 0.7485], ["O", 0.5213, 0.0132, 0.5122], ["O", 0.243, 0.4643, 0.776], ["Al", 0.7489, 0.0205, 0.0068], ["Al", 0.7775, 0.6969, 0.2757], ["O", 0.2146, 0.3574, 0.5586], ["O", 0.6017, 0.2625, 0.5029], ["O", 0.5747, 0.0517, 0.9942], ["Al", 0.5352, 0.7048, 0.1805], ["Al", 0.7182, 0.1933, 0.247], ["O", 0.9169, 0.8341, 0.8061], ["Al", 0.7391, 0.5401, 0.596], ["Al", 0.1073, 0.5385, 0.7532], ["O", 0.3774, 0.6679, 0.7242], ["O", 0.81, 0.6684, 0.6327], ["O", 0.8905, 0.2465, 0.5259], ["O", 0.6562, 0.3861, 0.1086], ["O", 0.8615, 0.8096, 0.2118], ["O", 0.172, 0.6025, 0.5906], ["Mg", 0.9576, 0.2402, 0.368], ["Mg", 0.1483, 0.9574, 0.4923], ["O", 0.0266, 0.8317, 0.5252], ["Mg", 0.5551, 0.8813, 0.4056], ["O", 0.1066, 0.5145, 0.1296], ["Al", 0.767, 0.1923, 0.7781], ["Al", 0.1714, 0.8882, 0.2193], ["O", 0.2088, 0.3127, 0.0058], ["Mg", 0.1305, 0.4745, 0.4634], ["Mg", 0.9891, 0.5625, 0.0217], ["Mg", 0.1656, 0.028, 0.7297], ["O", 0.4449, 0.3617, 0.6673], ["Al", 0.4156, 0.2796, 0.2644], ["O", 0.4049, 0.5588, 0.4982], ["O", 0.3328, 0.1549, 0.6084], ["Al", 0.7924, 0.4161, 0.1587], ["Al", 0.9713, 0.8524, 0.1149], ["O", 0.818, 0.3047, 0.2584], ["Al", 0.2451, 0.2191, 0.5027], ["Mg", 0.8638, 0.5713, 0.7848], ["Al", 0.3763, 0.533, 0.356], ["O", 0.4679, 0.4079, 0.3369], ["O", 0.6007, 0.7538, 0.4958], ["O", 0.3557, 0.1543, 0.17], ["O", 0.8997, 0.9555, 0.0172], ["Mg", 0.5679, 0.1144, 0.3933], ["Mg", 0.9699, 0.1024, 0.1155], ["O", 0.3911, 0.3691, 0.1303], ["Mg", 0.2262, 0.7449, 0.6625], ["O", 0.3127, 0.228, 0.3682], ["O", 0.8196, 0.7305, 0.4139], ["O", 0.5972, 0.6055, 0.0887], ["O", 0.9092, 0.4084, 0.0646], ["O", 0.0873, 0.7677, 0.2436], ["Mg", 0.7126, 0.912, 0.2045], ["O", 0.9883, 0.5127, 0.6557], ["O", 0.1257, 0.9257, 0.8768], ["O", 0.992, 0.7422, 0.0063], ["Al", 0.4457, 0.7842, 0.793], ["O", 0.0058, 0.4986, 0.8693], ["O", 0.117, 0.1344, 0.4972], ["Al", 0.7428, 0.77, 0.5375], ["Mg", 0.3988, 0.991, 0.628], ["Mg", 0.8186, 0.7919, 0.9376], ["O", 0.2583, 0.0963, 0.9727], ["O", 0.7714, 0.6322, 0.914], ["Mg", 0.8889, 0.3808, 0.6307], ["Mg", 0.95, 0.0248, 0.866], ["O", 0.899, 0.2658, 0.7623], ["O", 0.321, 0.6131, 0.9977], ["O", 0.4471, 0.2444, 0.9429]]}, "structure_after_r2scan": {"lattice_angstrom": [[11.704, -0.019, 0.277], [-0.019, 11.471, -0.159], [0.277, -0.159, 11.905]], "sites_fractional": [["Mg", 0.5901, 0.424, 0.7367], ["O", 0.6984, 0.8788, 0.0217], ["Mg", 0.6274, 0.9796, 0.6447], ["Mg", 0.5745, 0.3596, 0.9719], ["O", 0.0124, 0.1795, 0.9656], ["O", 0.7174, 0.1411, 0.6453], ["Al", 0.0453, 0.7961, 0.8669], ["O", 0.0091, 0.4023, 0.3383], ["O", 0.2365, 0.5119, 0.3436], ["O", 0.6396, 0.7606, 0.2606], ["Mg", 0.521, 0.4194, 0.5047], ["Mg", 0.3102, 0.5028, 0.6203], ["Al", 0.1596, 0.198, 0.936], ["O", 0.5676, 0.979, 0.2733], ["O", 0.0561, 0.1955, 0.2265], ["O", 0.1819, 0.1919, 0.7923], ["Mg", 0.2075, 0.1285, 0.278], ["Al", 0.3433, 0.7575, 0.0323], ["O", 0.5952, 0.5372, 0.6063], ["O", 0.2487, 0.9121, 0.6295], ["Mg", 0.0518, 0.3601, 0.1695], ["Mg", 0.369, 0.5422, 0.8494], ["Mg", 0.5302, 0.475, 0.1839], ["O", 0.7849, 0.0818, 0.8695], ["Mg", 0.9529, 0.3329, 0.9073], ["Mg", 0.2678, 0.4767, 0.0858], ["Al", 0.2409, 0.9472, 0.9665], ["O", 0.8174, 0.55, 0.2539], ["O", 0.4386, 0.62, 0.2543], ["O", 0.772, 0.908, 0.5981], ["Mg", 0.5053, 0.0717, 0.1577], ["Mg", 0.1185, 0.5943, 0.2768], ["O", 0.0478, 0.958, 0.1609], ["O", 0.2081, 0.9659, 0.3307], ["Mg", 0.9213, 0.897, 0.6562], ["O", 0.6412, 0.2631, 0.8405], ["O", 0.5586, 0.2101, 0.2535], ["O", 0.5362, 0.4959, 0.881], ["O", 0.5485, 0.7392, 0.8825], ["Mg", 0.0034, 0.655, 0.5791], ["O", 0.7381, 0.126, 0.3766], ["O", 0.7589, 0.4521, 0.7126], ["O", 0.8101, 0.464, 0.4869], ["O", 0.1188, 0.6916, 0.7876], ["O", 0.7536, 0.0891, 0.1393], ["Mg", 0.5442, 0.8828, 0.9769], ["Al", 0.9006, 0.5035, 0.3754], ["Mg", 0.9892, 0.7748, 0.3893], ["O", 0.0032, 0.0333, 0.707], ["O", 0.459, 0.814, 0.1049], ["Mg", 0.2835, 0.2998, 0.7148], ["Al", 0.3389, 0.238, 0.0544], ["Al", 0.5355, 0.1479, 0.8759], ["O", 0.0065, 0.6051, 0.4178], ["Al", 0.6155, 0.6159, 0.937], ["Al", 0.7404, 0.1976, 0.5099], ["Mg", 0.5028, 0.6779, 0.5886], ["O", 0.36, 0.8575, 0.9078], ["O", 0.2358, 0.8555, 0.086], ["Mg", 0.9943, 0.1659, 0.6181], ["O", 0.4976, 0.854, 0.6803], ["Mg", 0.4999, 0.2034, 0.6288], ["O", 0.506, 0.0816, 0.7484], ["O", 0.5285, 0.0071, 0.5119], ["O", 0.2396, 0.4632, 0.7758], ["Al", 0.7447, 0.0258, 0.0009], ["Al", 0.7778, 0.7028, 0.2705], ["O", 0.2165, 0.3559, 0.5623], ["O", 0.6005, 0.2629, 0.5034], ["O", 0.5716, 0.0559, 0.9901], ["Al", 0.53, 0.7096, 0.1784], ["Al", 0.7124, 0.1928, 0.2464], ["O", 0.9174, 0.8338, 0.8088], ["Al", 0.7411, 0.5434, 0.5964], ["Al", 0.1069, 0.5356, 0.7519], ["O", 0.3742, 0.6644, 0.7278], ["O", 0.8192, 0.6725, 0.6147], ["O", 0.8888, 0.2405, 0.5149], ["O", 0.661, 0.389, 0.1062], ["O", 0.8457, 0.8044, 0.1829], ["O", 0.1717, 0.5976, 0.5954], ["Mg", 0.9427, 0.2468, 0.3516], ["Mg", 0.1551, 0.9521, 0.4937], ["O", 0.0325, 0.8287, 0.5374], ["Mg", 0.5649, 0.8738, 0.399], ["O", 0.1133, 0.5172, 0.1327], ["Al", 0.7652, 0.1936, 0.7745], ["Al", 0.1595, 0.8826, 0.2195], ["O", 0.2101, 0.3141, 0.0244], ["Mg", 0.1334, 0.4721, 0.4709], ["Mg", 0.0054, 0.5624, 0.0234], ["Mg", 0.1669, 0.0325, 0.7266], ["O", 0.4436, 0.3674, 0.6688], ["Al", 0.4164, 0.2815, 0.2688], ["O", 0.4081, 0.568, 0.5009], ["O", 0.3392, 0.1543, 0.6056], ["Al", 0.7956, 0.4173, 0.1575], ["Al", 0.9564, 0.858, 0.0994], ["O", 0.8143, 0.3039, 0.2525], ["Al", 0.2499, 0.215, 0.5072], ["Mg", 0.8654, 0.553, 0.7932], ["Al", 0.3779, 0.5378, 0.3624], ["O", 0.4708, 0.4117, 0.3407], ["O", 0.6133, 0.7541, 0.4937], ["O", 0.3581, 0.1552, 0.1745], ["O", 0.8982, 0.9671, 0.0129], ["Mg", 0.5612, 0.1131, 0.3937], ["Mg", 0.9752, 0.1008, 0.1125], ["O", 0.3943, 0.371, 0.1395], ["Mg", 0.2272, 0.7433, 0.6639], ["O", 0.3143, 0.2254, 0.3719], ["O", 0.8263, 0.7557, 0.3975], ["O", 0.5884, 0.6076, 0.0825], ["O", 0.9162, 0.4093, 0.0649], ["O", 0.0939, 0.7568, 0.2614], ["Mg", 0.7059, 0.912, 0.1919], ["O", 0.9865, 0.507, 0.6624], ["O", 0.1268, 0.9289, 0.8774], ["O", 0.9912, 0.7424, 0.0001], ["Al", 0.4432, 0.7823, 0.7937], ["O", 0.0071, 0.4952, 0.871], ["O", 0.1257, 0.1258, 0.5108], ["Al", 0.7531, 0.7768, 0.529], ["Mg", 0.4017, 0.9878, 0.6269], ["Mg", 0.8122, 0.7855, 0.9316], ["O", 0.2571, 0.0957, 0.9889], ["O", 0.7626, 0.6272, 0.9058], ["Mg", 0.8865, 0.3771, 0.6244], ["Mg", 0.9522, 0.0338, 0.8662], ["O", 0.8991, 0.266, 0.756], ["O", 0.324, 0.6123, 0.9985], ["O", 0.4446, 0.2486, 0.947]]}, "run_times": ["r²SCAN and HSE06 on the channel's crystal in our DFT code (8 atoms): 9 s on 16 vCPUs (AMD EPYC).", "melt, quench and vibrations of the glass with PET-MAD, 6 runs (132 atoms): 1,480 to 3,333 s each on 4 vCPUs (AMD EPYC, Intel Xeon).", "r²SCAN relaxation of the glass in our DFT code, 6 runs (132 atoms): 103 to 296 s each on 16 vCPUs (AMD EPYC).", "levels of the glass in our DFT code, once with HSE06 and twice with dielectric-dependent PBE0, 6 runs (132 atoms): 271 to 443 s each on 16 vCPUs (AMD EPYC).", "melt and quench of the insulator on the channel with PET-MAD, 10 runs (249 atoms): 792 to 1,650 s each on 16 vCPUs (AMD EPYC, Intel Xeon).", "r²SCAN relaxation of the stack in our DFT code, 10 runs (249 atoms): 67 to 174 s each on 16 vCPUs (AMD EPYC, Intel Xeon)."]}